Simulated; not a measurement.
{"fragment": "MoOCl4", "formula": "MoOCl4", "face": "tetragonal MoSi₂(110)", "about": "Part of a network of reactions for the thermal atomic layer deposition of MoSi2 on itself. The slab was cut from the crystal at rev-vdW-DF2's lattice (a = 3.215, c = 7.867 Å), and is 6.8 Å thick, with its lowest 50% of atoms held and Mo and Si outermost. In rev-vdW-DF2 its surface energy is 8% above that of the lowest face that was tried, (112), at chemical potentials midway between those of the film's equilibria with its two neighbouring solids. In rev-vdW-DF2's tests of this slab with Cl, CO and an adatom, a finer k-mesh than the energies' moved an energy of adsorption by up to 0.005 eV (0.2%), a wider cell (where the site was the same) by 0.007 eV (0.3%), and more held layers by 0.04 eV (2.1%), where the percentages are of those energies' mean size. The film is taken to be this form of the crystal, though it may grow in another, or be amorphous.", "method": "Plane-wave PAW DFT. rev-vdW-DF2 made the structures and vibrations, from starts that learned potentials proposed, and r²SCAN+rVV10, optB88-vdW and RPBE are single points on those structures. optB88-vdW is close kin to rev-vdW-DF2, so their agreement shows little, and RPBE has no dispersion, so it binds large fragments too weakly. A star marks what is adsorbed. Each fragment is alone in its cell on a clean face, where a film that grows is crowded and rough. Energies are electronic, with no zero-point energy unless they say so. The slab is Mo28Si56, with its lowest 42 atoms held, in a cell of 1.25 nm² by 25 Å, with a dipole correction. Its k-mesh is 2×2 shifted for structures and 3×3 for energies, which are extrapolated from a Gaussian smearing of 0.2 eV. Each energy had a search for lower electronic states. rev-vdW-DF2's also tested for a magnet, and the other methods have spin only where it found one. Free molecules and solids were relaxed in rev-vdW-DF2 too, in cells and meshes of their own, and each method has one cutoff for them and the slab. Atoms count as bonded within 1.22 times the sum of their covalent radii plus 0.1 Å, and hollows of different stacking aren't told apart. Wavenumbers are with the slab held still, so by the reduced mass the stretch of a bond to one of its atoms is too low, by up to about half where that atom is much the lighter.", "search": "The learned potential PET-MAD relaxed 112 starts, which were made by bringing the free molecule down onto the face, and as that could put its centre on the slab, 72 more that were docked. It then tried 96 changes to the lowest. Another learned potential relaxed 144 more starts. DFT relaxed 4 of the proposed structures.", "known_errors": ["Against 9 binding energies of H, O and small molecules on Ru, Rh and Ir, derived from measurements, the mean absolute error was 0.33 eV (29% of the mean size) in rev-vdW-DF2, 0.49 (43%) in r²SCAN+rVV10, 0.33 (29%) in optB88-vdW and 0.29 (25%) in RPBE. In rev-vdW-DF2, all of them were too strong. RPBE's error is mostly that of NH₃ and two alkanes, which it binds too weakly or not at all. In rev-vdW-DF2, 7 differences between them of over 0.2 eV (0.61 on average) were 25% off, and 100% had the right sign. So rev-vdW-DF2 missed our pass mark (0.2 eV and 25%, with differences under 50% off and 85% right in sign). Trends between faces are barely tested. No measured case had a halogen, a precursor or a large ligand, or was on Mo or a compound.", "In all 26 whole reactions that were checked against tabulated enthalpies (of metal halides, carbonyls and RuO₄), all four methods put the way from the gaseous precursor to the film too far uphill, by a mean 1.6 to 1.9 eV a molecule (47% to 57% of the mean size). Their spread doesn't show this error, and how it's shared among the steps is unknown.", "A random 75 early fragments were searched again, about three times as hard and from another seed. In rev-vdW-DF2 that found a state over 0.1 eV lower (3% of a mean formation energy) in 6 of them, by at most 0.8 eV. The larger ones among them had had about 50 to 65 starts on PET-MAD, where later ones have 112."], "first_starts_that_became_something_else_on_PET-MAD": {"MoOCl3* + Cl*": 44}, "adsorption_energy_eV": {"reaction": "MoOCl4(g) → MoOCl4*", "rev-vdW-DF2": -4.95, "r²SCAN+rVV10": -5.16, "optB88-vdW": -4.93, "RPBE": -3.04, "range": "2.12 eV, 47% of their mean size (0.23 eV without RPBE)", "signs": "agree"}, "formation_energy_eV": {"reaction": "Mo(solid) + 4 HCl(g) + H2O(g) → MoOCl4* + 3 H2(g)", "rev-vdW-DF2": -5.75, "r²SCAN+rVV10": -5.85, "optB88-vdW": -6.09, "RPBE": -3.72, "range": "2.37 eV, 44% of their mean size (0.34 eV without RPBE)", "signs": "agree"}, "desorption": {"about": "Whole, by detailed balance with an ideal gas, assuming that every collision sticks with no barrier, on 15 sites a nm². It may react sooner. The adsorbate's atoms vibrate harmonically on a rigid slab, with imaginary modes and those under 50 cm⁻¹ raised to that, which understates the entropy of what is loosely bound.", "°C": [200, 300, 400], "rev-vdW-DF2_zero_point_change_on_adsorbing_eV": 0.0, "free_energy_of_adsorption_at_10_Pa_eV": {"rev-vdW-DF2": [-3.56, -3.28, -3.01], "r²SCAN+rVV10": [-3.77, -3.49, -3.22], "optB88-vdW": [-3.54, -3.26, -2.99], "RPBE": [-1.65, -1.37, -1.09]}, "log10_rate_constant_per_s": {"rev-vdW-DF2": [-34.2, -25.2, -18.9], "r²SCAN+rVV10": [-36.5, -27.0, -20.4], "optB88-vdW": [-34.0, -25.0, -18.7], "RPBE": [-13.8, -8.4, -4.5], "range": [22.7, 18.6, 15.9], "range_without_RPBE": [2.5, 2.0, 1.7]}}, "in_rev-vdW-DF2": {"bonded": "Mo to 2 Mo and 2 Si; Cl to 1 Mo; Cl to 1 Mo and 1 Si (×2); O to 1 Mo", "bonds_to_the_slab_Å": {"Mo1–Si(s)": [2.55, 2.55], "Mo1–Mo(s)": [2.93, 3.23], "Cl3–Mo(s)": [2.46], "Cl4–Si(s)": [2.72], "Cl4–Mo(s)": [2.78], "Cl5–Si(s)": [2.72], "Cl5–Mo(s)": [2.79], "O6–Mo(s)": [2.03]}, "own_bonds_Å": {"Mo1–Cl2": 2.37, "Mo1–Cl3": 2.56, "Mo1–Cl4": 2.55, "Mo1–Cl5": 2.55, "Mo1–O6": 1.83}, "bader_charge_e": -1.46, "bader_charges_e": {"Mo1": 1.5, "Cl2": -0.5, "Cl3": -0.55, "Cl4": -0.52, "Cl5": -0.52, "O6": -0.88}, "work_function_eV": {"clean": 4.45, "with_it": 5.84}, "d_band_centre_of_the_bonded_atoms_when_clean_eV": -0.11, "largest_move_of_a_slab_atom_Å": 0.12, "wavenumbers_cm-1": "61 73 74 109 111 143 146 165 166 177 206 213 222 226 272 344 439 640", "poses_and_their_eV_above_it_on_the_structures_mesh": [["Mo to 2 Mo and 2 Si; Cl to 1 Mo; Cl to 1 Mo and 1 Si (×2); O to 1 Mo", 0.0], ["Mo to 2 Mo and 2 Si; Cl to 1 Mo (×2); Cl to 1 Mo and 1 Si; O to 1 Mo and 1 Si", 0.08], ["Mo to 2 Mo and 2 Si; Cl to 1 Mo and 1 Si (×2); Cl to 1 Mo; O to 1 Mo", 0.12], ["Mo to 2 Mo and 2 Si; Cl to 1 Mo (×3); O to 1 Mo and 1 Si", 0.15]], "structure_Å": "Mo1 0.00 0.00 2.10; Cl2 -0.01 -0.07 4.46; Cl3 0.48 2.49 2.44; Cl4 -2.46 0.61 2.37; Cl5 2.50 -0.37 2.37; O6 -0.36 -1.79 2.02; Si(s) 1.35 -0.04 -0.07; Si(s) -1.27 0.47 -0.07; Mo(s) 0.46 2.40 -0.01; Mo(s) -0.39 -2.01 0.01; Mo(s) -3.78 0.91 -0.06; Mo(s) 3.84 -0.56 -0.07"}, "run_times": ["a search for a fragment's poses with the learned potential PET-MAD (90 atoms): 1,069 s on 16 vCPUs (Intel Xeon).", "relaxations with a learned potential, and not DFT (90 atoms): 25 s on one shared H100.", "rev-vdW-DF2 relaxation of a slab, 5 runs (84 to 90 atoms): 23 to 219 s each on 16 vCPUs (AMD EPYC, Intel Xeon).", "rev-vdW-DF2 single point on a slab, with a search for lower electronic states, 4 runs (84 to 90 atoms): 23 to 581 s each on 16 vCPUs (AMD EPYC, Intel Xeon).", "r²SCAN+rVV10 single point on a slab, with a search for lower electronic states, 2 runs (84 to 90 atoms): 89 to 124 s each on 16 vCPUs (AMD EPYC).", "optB88-vdW single point on a slab, with a search for lower electronic states, 2 runs (84 to 90 atoms): 34 to 55 s each on 16 vCPUs (AMD EPYC, Intel Xeon).", "RPBE single point on a slab, with a search for lower electronic states, 2 runs (84 to 90 atoms): 37 to 53 s each on 16 vCPUs (AMD EPYC).", "rev-vdW-DF2 force constants of an adsorbate by finite differences in the DFT code (90 atoms): 676 s on 16 vCPUs (AMD EPYC)."]}